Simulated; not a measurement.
{"formula": "GdNbO4", "space_group": "I4_1/a", "property": "electronic permittivity and Born charges", "method": {"name": "HSE06 perturbation theory, with the ions held, on the structure from r²SCAN, in its magnetic order", "program": "dft", "known_error": "In our tests of HSE06 on 15 magnetic insulators, beside four in which it gave no value or didn't finish, the electronic permittivity was typically 6% from the measured one, and no crystal's mean error was much over 10%, except in two compounds of Eu, whose values were 20 and 51% too high."}, "notes": ["The indices and the reflectance, at normal incidence, hold well below the gap and above the vibrations, and the polarisability is by Clausius and Mossotti's relation. A single permittivity is a mean over directions, and the single index and the reflectance follow from the mean electronic permittivity. The principal indices are listed lowest first, and the birefringence is their spread.", "Tensors have x along a and y in the plane of a and b, and a Born tensor is that of the atom at its site's listed position, with a row for each direction of the field.", "The structure's stability wasn't tested in HSE06.", "The remaining notes are on the crystal's structure and ground state.", "In a wide-gap oxide of Ti, V, Nb, Ta, Mo or W, the gap in r²SCAN is typically 0 to 15% below the measured edge of absorption, by our tests.", "r²SCAN can choose the wrong magnetic order, or give one to a crystal that really has none."], "structure": {"origin_choice": 2, "cell": {"a": 5.25, "c": 11.139}, "sites": [["Gd", "4a", 0, 0.25, 0.125], ["Nb", "4b", 0, 0.25, 0.625], ["O", "16f", 0.1732, -0.0018, 0.2863]], "relaxed_in": "r²SCAN", "starting_structure": "a calculated one from the Open Quantum Materials Database"}, "values": {"electronic_permittivity": 4.21, "refractive_index": 2.05, "principal_refractive_indices": [2.013, 2.07, 2.07], "birefringence": 0.057, "reflectance_below_the_gap": 0.119, "electronic_polarisability_Å3_per_formula_unit": 9.47, "electronic_permittivity_tensor": [[4.29, 0, 0], [0, 4.29, 0], [0, 0, 4.05]], "born_charges_e": [{"site": "Gd", "mean": 4.36, "tensor": [[4.49, 0.24, 0], [-0.24, 4.49, 0], [0, 0, 4.11]]}, {"site": "Nb", "mean": 5.37, "tensor": [[5.5, -0.28, 0], [0.28, 5.5, 0], [0, 0, 5.12]]}, {"site": "O", "mean": -2.43, "tensor": [[-2.26, -0.89, 0.46], [-0.91, -2.74, 0.79], [0.35, 0.84, -2.31]]}]}, "ground_state": {"method": "r²SCAN", "program": "dft", "energy_above_hull_meV_per_atom": 0, "magnetic_order": "antiferromagnetic"}, "run_times": {"this_property": ["HSE06 single point (12 atoms, 16 k-points, spin-polarised): 16 s on 16 vCPUs (AMD EPYC).", "HSE06 DFPT permittivity and Born charges with their ground state (12 atoms, 16 k-points, spin-polarised): 4.2 min on 16 vCPUs (AMD EPYC).", "Together these used 71 vCPU-minutes."]}}